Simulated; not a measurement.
{"material": "amorphous InGaZnO₄", "defect": "interstitial Pt", "method": "These results are calculated by density functional theory, in the hybrid HSE06 unless a key names another functional. The film is modelled by 6 periodic cells, with no surface, which were chosen from 8 for a low energy and a wide gap. First the learned potential PET-MAD-S 1.6 quenched them from the melt at about 60 K/ps, with springs to keep hot anions from pairing. r²SCAN then aged each by keeping whichever of over 100 local disturbances lowered it, and r²SCAN+rVV10 relaxed it to zero stress. Plain r²SCAN then relaxed its atoms once more. Each site is a random hollow of a cell. The film only relaxes about the defect, and isn't melted or annealed with it, so an impurity that was there during growth may be bonded otherwise. The search can move the defect by a bond or more, and to another place at each charge. Our plane-wave PAW DFT code relaxed each charge at fixed volume and spin, first in r²SCAN (500 eV) from distorted starts and from the neighbouring charges' structures, and then in HSE06 (450 eV) from the best of those, at the k-point (¼, ¼, ¼), with Γ too for the band edges. Spin–orbit coupling and zero-point motion are left out. Charged cells have Kumagai and Oba's correction, and vertical levels that of Gake et al., both in our own code, with the film's dielectric constants from perturbation theory in r²SCAN, at Γ in one to three of its cells.", "known_error": "In our tests, mostly on vacancies, H and main-group guests in oxides and nitrides, a site's thermodynamic level in HSE06 moved by 0.05 eV in VASP at the same structures (root mean square), by 0.2 in a cell four times as large, and by 0.2 with 60% more starts, which moved a mean of six sites by 0.1. Most hardly moved, and a few by 1 eV or more. Those starts moved HSE06's vertical levels by 0.4 eV, and formation energies in both HSE06 and r²SCAN by 0.2, apart from two sites in Si₃N₄. Where we compared them, HSE06's gaps of such cells lay from about 1.5 eV under measured ones (SiO₂ and AlN) to about 1 over (Nb₂O₅), so whether a level near an edge is in a real film's gap isn't settled.", "check_against_measurements": "In HSE06, eleven vertical levels in amorphous oxides were 0.9 eV from measured absorption, photoemission and detrapping energies (root mean square), which misses our bar of 0.6, though an absorption also has the attraction that these leave out. The error in a change was 1.2 eV, against 2.1 for predicting none. HSE06's thermodynamic levels in two silicate glasses failed against redox potentials in melts: under 80% of pairs were in order, and changes were worse than predicting none. A melt compensates each charge and these cells don't, and the errors follow the defect's charge, by about 1 eV for each unit.", "definitions": "A level is the Fermi level at which two relaxed charges are equal in energy, whatever barrier lies between them. A vertical level keeps the atoms of its first charge, and has no attraction between electron and hole. Each method's edges are its own highest filled and lowest empty levels of the same cell with nothing added. They can be tail states, and they and the film's own traps can lie on the miscoordinated atoms that a fast quench leaves. U is the level at which a charge gains an electron less that at which it loses one. It is given only at sites where every carrier is on or beside the defect, and the spin on the Pt changes in both steps with no bond between anions made or broken, so its mean needn't be the difference of the mean levels. A carrier counts as spread if under about half of it lies in a sphere of 15 atoms' volume. So small a cell can't hold a shallow, hydrogen-like state. A state with no unpaired electron is spin-restricted. Each method has its own state of each charge, which is the lowest that it found, except that one with a spread carrier has to be 0.7 eV lower to count, and one with a carrier trapped elsewhere 0.5 eV. Charges that weren't tried can be lower, as the film itself can trap further carriers. A bond is any contact within 0.45 Å of the covalent radii's sum that no third atom bridges at over 80°. Formation energies have the Fermi level at the method's own valence edge, and exchange atoms with fcc Pt. They leave out what the glass itself gained, where undoing the defect shows a gain. If the Pt held all the change, its formal valence would be the charge. An atom's spin or share is that in its Voronoi cell.", "charges_tried": ["+3", "+2", "+1", "0", "−1"], "charges_left_out_as_too_large_for_the_cell": ["+4"], "site": "2 of 6", "place_angstrom": [4.4, 9.12, 1.47], "the_host_cells_atoms_by_number_of_bonds_in_r2scan": {"Ga": {"4": 6, "5": 8, "6": 1}, "In": {"5": 10, "6": 5}, "O": {"3": 24, "4": 36}, "Zn": {"4": 9, "5": 6}}, "structure_before_relaxing_made_from_the_r2scan_host": {"lattice_angstrom": [[10.762, 0.066, 0.097], [0.063, 10.805, 0.177], [0.095, 0.18, 10.939]], "positions_angstrom": {"Ga1": [2.59, 1.94, 9.95], "Ga2": [9.46, 5.18, 1.3], "Ga3": [8.39, 5.13, 3.94], "Ga4": [1.26, 4.55, 8.1], "Ga5": [6.29, 9.72, 11.12], "Ga6": [4.01, 0.73, 1.12], "Ga7": [6.74, 2.55, 2.58], "Ga8": [10.68, 6.8, 5.81], "Ga9": [8.2, 8.57, 4.91], "Ga10": [0.87, 7.82, 10.65], "Ga11": [3.27, 10.95, 4.59], "Ga12": [10.82, 9.31, 8.26], "Ga13": [5.03, 8.96, 6.16], "Ga14": [10.84, 10.17, 5.41], "Ga15": [7.65, 3.0, 7.92], "In16": [9.28, 6.02, 9.02], "In17": [0.11, 2.49, 3.29], "In18": [4.53, 4.32, 8.61], "In19": [1.58, 4.73, 0.12], "In20": [3.79, 6.86, 1.08], "In21": [5.02, 1.25, 7.4], "In22": [2.47, 7.81, 7.76], "In23": [6.45, 4.66, 0.59], "In24": [7.12, 6.26, 6.6], "In25": [5.58, 7.35, 9.18], "In26": [9.94, 1.98, 0.24], "In27": [10.5, 1.49, 8.12], "In28": [7.66, 9.73, 8.04], "In29": [9.11, 10.71, 2.88], "In30": [1.54, -0.77, 1.87], "O31": [0.79, 1.58, 9.8], "O32": [6.65, 2.2, 6.33], "O33": [8.01, 4.81, 7.81], "O34": [10.56, 5.55, 7.14], "O35": [3.7, 5.92, 4.23], "O36": [1.93, 3.27, 3.97], "O37": [2.5, 5.78, 7.56], "O38": [8.74, 2.41, 9.47], "O39": [5.19, 3.3, 3.35], "O40": [0.21, 6.23, 1.0], "O41": [3.24, 0.99, 2.78], "O42": [0.17, 4.73, 9.59], "O43": [0.91, 6.65, 4.17], "O44": [9.47, 10.35, 9.03], "O45": [1.7, 10.01, 4.28], "O46": [2.45, 6.85, 10.43], "O47": [6.78, 5.02, 4.88], "O48": [5.78, 6.3, 1.88], "O49": [5.98, 2.78, 8.81], "O50": [10.55, 3.63, 1.44], "O51": [3.52, 1.16, 5.84], "O52": [9.92, 0.97, 4.46], "O53": [4.34, 8.73, 8.19], "O54": [4.11, 3.74, 6.53], "O55": [4.89, 8.53, 10.82], "O56": [5.25, 6.01, 7.52], "O57": [10.02, 9.07, 4.0], "O58": [6.51, 7.97, 5.59], "O59": [0.98, 3.03, 7.03], "O60": [4.65, 9.75, 4.46], "O61": [8.87, 6.41, 2.65], "O62": [7.66, 8.47, 0.38], "O63": [3.41, 2.37, 0.53], "O64": [7.3, 1.08, 3.52], "O65": [8.87, 6.82, 5.34], "O66": [8.54, 0.46, 0.73], "O67": [9.07, 2.29, 6.86], "O68": [7.85, 4.05, 2.41], "O69": [2.81, 10.54, 0.41], "O70": [7.53, 7.61, 8.38], "O71": [5.66, 10.69, 1.51], "O72": [9.84, 4.11, 4.41], "O73": [6.04, 10.35, 6.89], "O74": [6.3, 2.59, 0.79], "O75": [10.92, 0.94, 1.97], "O76": [0.5, 8.24, 6.59], "O77": [1.64, 9.1, 9.21], "O78": [10.29, 7.79, 9.43], "O79": [2.63, 3.78, 9.35], "O80": [3.59, 0.92, 8.82], "O81": [8.37, 5.52, 10.86], "O82": [0.57, 10.71, 7.01], "O83": [2.87, 4.91, 1.76], "O84": [3.44, 7.96, 5.93], "O85": [5.09, 5.59, 10.27], "O86": [6.61, 10.75, 9.64], "O87": [8.71, 9.92, 6.14], "O88": [10.83, 8.96, 1.07], "O89": [7.55, 9.1, 3.23], "O90": [2.63, 8.15, 2.28], "Zn91": [9.31, 9.74, 10.92], "Zn92": [3.38, 3.04, 2.48], "Zn93": [2.5, 2.79, 5.85], "Zn94": [7.36, 7.53, 2.01], "Zn95": [2.01, 5.19, 3.55], "Zn96": [7.1, 1.61, 10.35], "Zn97": [2.75, 7.88, 4.16], "Zn98": [6.07, 10.35, 3.41], "Zn99": [5.56, 3.35, 5.28], "Zn100": [5.35, 5.39, 3.52], "Zn101": [10.04, 3.86, 6.28], "Zn102": [10.63, 7.55, 2.73], "Zn103": [8.13, 1.13, 5.47], "Zn104": [3.49, 9.87, 9.66], "Zn105": [3.84, 5.79, 6.11], "Pt106": [4.4, 9.12, 1.47]}}, "gap_in_hse06_ev": 2.61, "gap_in_r2scan_ev": 1.39, "levels": [{"charges": "+3/+2", "above_valence_edge_in_hse06_ev": 1.02, "below_conduction_edge_in_hse06_ev": 1.59, "above_valence_edge_in_r2scan_ev": 0.18}, {"charges": "+2/+1", "above_valence_edge_in_hse06_ev": 2.58, "below_conduction_edge_in_hse06_ev": 0.04, "above_valence_edge_in_r2scan_ev": 1.61}, {"charges": "+1/0", "above_valence_edge_in_hse06_ev": 1.84, "below_conduction_edge_in_hse06_ev": 0.77, "above_valence_edge_in_r2scan_ev": 1.01}, {"charges": "0/−1", "above_valence_edge_in_hse06_ev": null, "below_conduction_edge_in_hse06_ev": null, "notes_on_hse06": ["Here there is no value, as a carrier is spread over the cell at charge −1."]}, {"charges": "+2/0", "above_valence_edge_in_hse06_ev": 2.21, "below_conduction_edge_in_hse06_ev": 0.4, "above_valence_edge_in_r2scan_ev": 1.31}], "vertical_levels": [{"from_charge": "+3", "to_charge": "+2", "above_valence_edge_in_hse06_ev": 2.25, "below_conduction_edge_in_hse06_ev": 0.37}, {"from_charge": "+2", "to_charge": "+3", "above_valence_edge_in_hse06_ev": -0.31, "below_conduction_edge_in_hse06_ev": 2.92, "notes_on_hse06": ["Here it lies within the valence band."]}, {"from_charge": "+1", "to_charge": "+2", "above_valence_edge_in_hse06_ev": 0.93, "below_conduction_edge_in_hse06_ev": 1.69}, {"from_charge": "0", "to_charge": "+1", "above_valence_edge_in_hse06_ev": 0.36, "below_conduction_edge_in_hse06_ev": 2.25}], "u_by_charge_in_hse06_ev": {"+2": 1.55, "+1": -0.74}, "states_in_hse06": [{"charge": "+3", "unpaired_electrons": 1, "carriers": "on or beside the defect", "lowest_of_the_charges_tried_at_fermi_levels": "below 1.02 eV", "formation_energy_in_r2scan_ev": -0.37, "correction_included_in_hse06_ev": 2.01, "bonds_of_the_added_Pt": "O at 1.92, O at 2.02, O at 2.03, O at 2.07 Å", "atoms_with_most_spin": [{"atom": "Pt106", "spin": 0.6}, {"atom": "O90", "spin": 0.22, "from_the_added_atom_angstrom": 1.9, "bonds": "Pt at 1.92, Zn at 2.04, In at 2.24 Å"}, {"atom": "O58", "spin": 0.1, "from_the_added_atom_angstrom": 2.5, "bonds": "Ga at 1.89, Ga at 1.99, In at 2.12 Å"}], "unpaired_electrons_tried_in_either_method": [1, 3], "starts": {"HSE06": 1, "r²SCAN": 27}, "largest_force_ev_per_angstrom": 0.018, "relaxed_positions_of_atoms_that_moved_over_0.15_angstrom": {"Ga9": [8.05, 8.57, 4.91], "Ga11": [3.13, 10.82, 4.55], "Ga13": [4.93, 8.96, 6.4], "Ga14": [10.69, 10.07, 5.38], "In18": [4.36, 4.4, 8.58], "In20": [3.92, 6.59, 0.92], "In21": [4.85, 1.33, 7.27], "In22": [2.62, 7.62, 8.12], "In23": [6.69, 4.03, -0.29], "In25": [5.78, 7.29, 9.24], "In27": [10.8, 1.41, 7.98], "In29": [9.14, 10.91, 2.88], "In30": [1.49, -0.53, 1.8], "O32": [6.7, 2.18, 6.47], "O33": [8.14, 4.79, 7.73], "O35": [3.62, 5.62, 4.39], "O37": [2.61, 5.66, 7.62], "O38": [8.41, 2.76, 9.86], "O41": [3.16, 0.81, 2.73], "O45": [1.59, 9.81, 4.14], "O48": [5.66, 6.57, 2.24], "O49": [6.0, 3.15, 8.96], "O51": [3.32, 1.02, 5.8], "O53": [4.43, 8.64, 8.31], "O54": [4.17, 3.4, 6.68], "O55": [5.03, 8.37, 10.87], "O57": [9.7, 9.14, 3.85], "O58": [6.31, 7.92, 5.62], "O67": [9.11, 2.22, 7.13], "O68": [8.0, 3.98, 2.43], "O69": [2.92, 10.32, 0.47], "O72": [9.81, 4.15, 4.56], "O74": [6.2, 2.43, 0.87], "O75": [10.89, 1.11, 1.99], "O76": [0.19, 8.32, 6.36], "O81": [8.26, 5.64, 10.83], "O82": [0.68, 10.64, 6.89], "O84": [3.3, 8.02, 6.09], "O89": [7.06, 8.84, 3.33], "O90": [3.37, 7.94, 2.63], "Zn94": [7.43, 7.32, 1.81], "Zn96": [7.18, 1.35, 10.6], "Zn97": [2.37, 7.91, 4.4], "Zn98": [6.1, 10.63, 3.45], "Zn100": [5.24, 5.19, 3.52], "Zn101": [9.9, 3.89, 6.45], "Zn102": [10.47, 7.6, 2.65], "Zn105": [3.9, 5.99, 6.15], "Pt106": [5.12, 8.13, 3.39]}}, {"charge": "+2", "unpaired_electrons": 0, "carriers": "on or beside the defect", "lowest_of_the_charges_tried_at_fermi_levels": "above 1.02 eV and below 2.21 eV", "formation_energy_in_r2scan_ev": -0.2, "correction_included_in_hse06_ev": 1.13, "bonds_of_the_added_Pt": "O at 2.02, O at 2.02, O at 2.04, O at 2.20 Å", "unpaired_electrons_tried_in_either_method": [0, 2], "starts": {"HSE06": 1, "r²SCAN": 23}, "largest_force_ev_per_angstrom": 0.021, "relaxed_positions_of_atoms_that_moved_over_0.15_angstrom": {"Ga13": [4.96, 8.98, 6.33], "In18": [4.35, 4.45, 8.59], "In20": [3.88, 6.67, 0.94], "In21": [4.87, 1.34, 7.28], "In23": [6.66, 4.04, -0.28], "In27": [10.78, 1.45, 7.97], "In30": [1.57, -0.6, 1.81], "O32": [6.7, 2.21, 6.48], "O35": [3.65, 5.32, 4.46], "O37": [2.63, 5.71, 7.66], "O38": [8.43, 2.73, 9.83], "O48": [5.59, 6.61, 2.29], "O49": [6.0, 3.19, 8.96], "O51": [3.33, 1.09, 5.82], "O54": [4.18, 3.41, 6.72], "O58": [6.34, 7.99, 5.31], "O66": [8.67, 0.36, 0.69], "O67": [9.12, 2.25, 7.1], "O70": [7.51, 7.69, 8.23], "O74": [6.22, 2.4, 0.86], "O78": [10.21, 7.87, 9.53], "O82": [0.66, 10.61, 6.93], "O88": [10.98, 8.94, 1.19], "O90": [3.3, 8.14, 2.46], "Zn96": [7.22, 1.33, 10.59], "Zn97": [2.39, 7.98, 4.25], "Zn98": [6.16, 10.48, 3.39], "Zn100": [5.26, 5.18, 3.48], "Zn101": [9.94, 3.89, 6.4], "Zn105": [3.9, 5.99, 6.13], "Pt106": [5.0, 8.09, 3.56]}}, {"charge": "+1", "unpaired_electrons": 1, "carriers": "on or beside the defect", "formation_energy_in_r2scan_ev": 1.41, "correction_included_in_hse06_ev": 0.43, "bonds_of_the_added_Pt": "O at 2.06, O at 2.07, O at 2.42, Zn at 2.66 Å", "atoms_with_most_spin": [{"atom": "Pt106", "spin": 0.65}, {"atom": "O90", "spin": 0.17, "from_the_added_atom_angstrom": 2.4, "bonds": "Zn at 1.98, In at 2.19, In at 2.22, Pt at 2.42 Å"}], "other_minima": [{"uncorrected_energy_over_this_in_hse06_ev": 0.06, "unpaired_electrons": 1}, {"uncorrected_energy_over_this_in_hse06_ev": 0.51, "unpaired_electrons": 1}], "unpaired_electrons_tried_in_either_method": [1, 3], "starts": {"HSE06": 3, "r²SCAN": 20}, "largest_force_ev_per_angstrom": 0.04, "relaxed_positions_of_atoms_that_moved_over_0.15_angstrom": {"Ga2": [9.28, 5.13, 1.32], "In18": [4.31, 4.44, 8.57], "In19": [1.43, 4.67, 0.16], "In20": [3.76, 6.7, 0.91], "In21": [4.87, 1.36, 7.27], "In23": [6.61, 4.06, -0.3], "In27": [10.76, 1.43, 7.99], "O32": [6.69, 2.23, 6.48], "O35": [3.61, 5.64, 4.33], "O38": [8.4, 2.69, 9.84], "O40": [0.06, 6.18, 0.97], "O46": [2.35, 6.75, 10.39], "O48": [5.56, 6.59, 2.08], "O49": [5.96, 3.16, 8.95], "O51": [3.34, 1.06, 5.83], "O54": [4.16, 3.47, 6.65], "O64": [7.39, 1.21, 3.54], "O67": [9.11, 2.24, 7.1], "O74": [6.23, 2.46, 0.9], "O82": [0.67, 10.6, 6.95], "O89": [7.66, 9.22, 3.27], "O90": [2.78, 8.14, 2.24], "Zn96": [7.18, 1.32, 10.64], "Zn97": [2.52, 7.86, 4.18], "Zn98": [6.19, 10.54, 3.34], "Zn99": [5.65, 3.45, 5.38], "Zn105": [3.9, 5.96, 6.1], "Pt106": [4.98, 8.19, 3.25]}}, {"charge": "0", "unpaired_electrons": 0, "carriers": "on or beside the defect", "lowest_of_the_charges_tried_at_fermi_levels": "above 2.21 eV", "formation_energy_in_r2scan_ev": 2.42, "bonds_of_the_added_Pt": "O at 2.04, O at 2.05, In at 2.55, Zn at 2.77 Å", "other_minima": [{"uncorrected_energy_over_this_in_hse06_ev": 0.12, "unpaired_electrons": 0}, {"uncorrected_energy_over_this_in_hse06_ev": 0.2, "unpaired_electrons": 0}], "unpaired_electrons_tried_in_either_method": [0, 2], "starts": {"HSE06": 3, "r²SCAN": 17}, "largest_force_ev_per_angstrom": 0.023, "relaxed_positions_of_atoms_that_moved_over_0.15_angstrom": {"Ga1": [2.55, 2.05, 9.85], "Ga5": [6.34, 9.77, 10.95], "Ga6": [3.92, 0.53, 1.12], "Ga7": [6.68, 2.69, 2.55], "Ga11": [3.36, 10.81, 4.56], "In18": [4.7, 4.24, 8.7], "In19": [1.69, 4.88, 0.22], "In20": [3.53, 7.77, 1.16], "In22": [2.44, 7.9, 7.52], "In23": [6.46, 4.83, 0.66], "In30": [1.22, -0.81, 1.92], "O33": [7.91, 4.83, 7.92], "O35": [3.59, 5.73, 4.46], "O36": [1.89, 3.0, 4.11], "O41": [3.86, 1.0, 2.9], "O43": [0.88, 6.38, 4.35], "O45": [1.64, 10.43, 4.16], "O46": [2.48, 7.03, 10.63], "O48": [6.0, 6.38, 2.08], "O51": [3.6, 0.9, 5.91], "O53": [4.35, 8.64, 8.01], "O54": [4.13, 3.48, 6.68], "O55": [4.91, 8.68, 10.55], "O60": [4.81, 9.62, 4.22], "O63": [3.07, 2.04, 0.61], "O64": [7.28, 1.23, 3.46], "O69": [2.91, 9.94, 0.76], "O71": [5.73, 10.85, 1.23], "O74": [6.22, 2.78, 0.79], "O83": [2.72, 4.62, 1.92], "O84": [3.25, 8.46, 5.73], "O86": [6.69, 10.82, 9.48], "O88": [10.74, 9.08, 0.84], "O89": [7.63, 9.26, 3.24], "O90": [1.91, 8.03, 2.51], "Zn91": [9.27, 9.92, 10.84], "Zn92": [3.39, 2.89, 2.54], "Zn93": [2.51, 2.48, 5.96], "Zn94": [7.62, 7.66, 1.96], "Zn95": [1.95, 4.93, 3.68], "Zn97": [2.7, 7.53, 4.19], "Zn98": [6.08, 10.61, 3.17], "Zn102": [10.79, 7.42, 2.86], "Zn105": [3.76, 5.41, 6.27], "Pt106": [5.2, 7.98, 3.08]}}, {"charge": "−1", "unpaired_electrons": 1, "carriers": "some spread over the cell", "bonds_of_the_added_Pt": "O at 2.05, O at 2.06, In at 2.55, Zn at 2.76 Å", "atoms_with_most_spin": [{"atom": "Pt106", "spin": 0.07}], "other_minima": [{"uncorrected_energy_over_this_in_hse06_ev": 0.05, "unpaired_electrons": 1}], "unpaired_electrons_tried_in_either_method": [1], "starts": {"HSE06": 3, "r²SCAN": 12}, "largest_force_ev_per_angstrom": 0.018, "relaxed_positions_of_atoms_that_moved_over_0.15_angstrom": {"Ga1": [2.55, 2.05, 9.85], "Ga5": [6.33, 9.77, 10.95], "Ga6": [3.92, 0.53, 1.12], "Ga11": [3.36, 10.82, 4.56], "In18": [4.69, 4.24, 8.7], "In19": [1.67, 4.87, 0.23], "In20": [3.53, 7.74, 1.16], "In22": [2.44, 7.89, 7.54], "In23": [6.45, 4.83, 0.65], "In30": [1.23, -0.81, 1.91], "O35": [3.59, 5.72, 4.45], "O36": [1.9, 3.0, 4.11], "O41": [3.85, 1.0, 2.9], "O43": [0.88, 6.38, 4.35], "O45": [1.64, 10.41, 4.17], "O46": [2.47, 7.01, 10.62], "O48": [6.0, 6.38, 2.07], "O51": [3.59, 0.9, 5.92], "O53": [4.35, 8.65, 8.02], "O54": [4.13, 3.49, 6.67], "O55": [4.91, 8.67, 10.56], "O60": [4.8, 9.63, 4.24], "O63": [3.09, 2.05, 0.6], "O69": [2.92, 9.94, 0.76], "O71": [5.74, 10.84, 1.24], "O74": [6.22, 2.77, 0.79], "O83": [2.74, 4.64, 1.92], "O84": [3.26, 8.41, 5.74], "O86": [6.68, 10.82, 9.48], "O88": [10.74, 9.09, 0.84], "O89": [7.63, 9.25, 3.24], "O90": [1.91, 8.03, 2.51], "Zn91": [9.27, 9.93, 10.85], "Zn93": [2.51, 2.49, 5.96], "Zn94": [7.62, 7.66, 1.96], "Zn95": [1.95, 4.92, 3.68], "Zn97": [2.7, 7.53, 4.18], "Zn98": [6.08, 10.6, 3.18], "Zn102": [10.78, 7.42, 2.86], "Zn105": [3.76, 5.42, 6.26], "Pt106": [5.19, 7.98, 3.08]}}]}